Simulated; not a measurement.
{"formula": "RbKSe3", "space_group": "Cmc2_1", "property": "refractive index and optical absorption", "method": {"name": "r²SCAN+rVV10 by independent particles, moved to HSE06's gap, without excitons, local fields, phonons or spin–orbit coupling", "program": "dft", "known_error": "In our tests on 54 crystals with direct gaps over 1.2 eV, it missed the refractive index measured below the gap by 3% on average, while Abbe numbers were about a quarter too high, and absorption near the edge was often only half the measured."}, "notes": ["Local fields, which are strong in a molecule or a molecular ion, would lower the index most along its bonds, and can halve the birefringence.", "The onsets share the error of HSE06's gap. In our tests on 150 semiconductors to which it gave 1 to 4 eV, HSE06 missed the measured gap by 0.3 eV on average, and was up to about 1 eV too narrow in ionic ones.", "Coordinates of k are in the reciprocal axes of the conventional cell."], "caution": "The crystal's structure or ground state is in some doubt; see the notes after the results.", "structure": {"cell": {"a": 7.789, "b": 10.443, "c": 7.707}, "sites": [["Rb", "4a", 0, 0.0753, 0], ["K", "4a", 0, 0.4008, 0.2178], ["Se", "4a", 0, 0.2899, 0.6597], ["Se", "8b", 0.2378, 0.3367, 0.845]], "relaxed_in": "r²SCAN+rVV10", "starting_structure": "a calculated one, made by putting other elements into a structure from the Materials Project or the Crystallography Open Database and relaxing it with the learned potential PET-OMat"}, "values": {"refractive_index_at_long_wavelengths": 2.31, "electronic_permittivity": 5.36, "refractive_index_at_589_nm": 2.75, "refractive_index_at_589_nm_by_polarisation": {"along a": 3.38, "along b": 2.16, "along c": 2.58}, "birefringence_at_long_wavelengths": 0.686, "birefringence_at_589_nm": 1.225, "abbe_number": null, "onset_of_direct_absorption_at_1_per_μm_eV": 1.74, "onset_above_band_gap_eV": 0.13, "onset_of_direct_absorption_at_10_per_μm_eV": 2.11, "direct_absorption_at_589_nm_per_μm": 9.9, "efficiency_of_an_ideal_solar_cell_0.5_μm_thick_by_direct_absorption_percent": 25.3}, "ground_state": {"method": "r²SCAN+rVV10", "program": "dft", "energy_above_hull_meV_per_atom": 0, "magnetic_order": "none"}, "notes_on_the_results": {"notes": ["Every transition is moved up by 0.58 eV, which makes the least direct gap 1.72 eV, as in HSE06. The band gap in HSE06 is 1.61 eV, and without phonons nothing is absorbed between the two.", "The transition across r²SCAN+rVV10's least direct gap, at the zone-boundary point k = (0, 1, 0), is weak: its Kane energy 2|p|²/m is 0.23 eV, as a mean over polarisations (0.00 along a, 0.00 along b and 0.68 along c). The first transition at that point whose mean Kane energy is 1 eV or more lies 2.27 eV higher.", "Some polarisation reaches 1 per μm at 1.72 eV, and at 2.10 eV all of them do, a spread of 0.39 eV. By axis, it is first reached at 1.81 eV along a, 2.10 eV along b and 1.72 eV along c.", "Up to 9 eV, the mean ε₂, smoothed by 0.1 eV, has peaks of 4.6 at 3.8 eV, 5.9 at 6.6 eV and 5.9 at 7.2 eV.", "Light of 589 nm lies above the direct gap, so the index there is the real part of a complex one, which we haven't tested and which can change fast with the wavelength. The mean index doesn't rise from 656 nm to 486, where it is 2.74 and 2.56, so it has no Abbe number.", "Sunlight (AM1.5G) offers 25.2 mA/cm² above the band gap of 1.61 eV, of which a film 500 nm thick on a mirror, with no reflection at its front, absorbs 21.1 by direct transitions. With only the radiative loss of a perfect absorber with that gap, a film's efficiency would be 25.3%.", "The remaining notes are on the crystal's structure and ground state.", "At its size, the gap in r²SCAN+rVV10 is typically 20 to 40% too narrow, by our tests, and can be under half the real one."]}, "run_times": {"this_property": ["HSE06 single point with band energies (10 atoms, 48 k-points, bands at 5 k-points): 31 s on 16 vCPUs (Intel Xeon).", "r²SCAN+rVV10 single point with independent-particle optics (10 atoms, 60 k-points, 30-point k-mesh for the optics, 121 bands, k·p interpolation between the k-points): 75 s on 4 vCPUs (Intel Xeon).", "r²SCAN+rVV10 single point with independent-particle optics (10 atoms, 60 k-points, 1 k-point for the optics, 17 empty bands): 42 s on 4 vCPUs (Intel Xeon).", "Together these used 16 vCPU-minutes."]}}